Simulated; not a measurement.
{"formula": "CsAuI3", "space_group": "I4/mmm", "property": "relaxed structure and ground state", "method": {"name": "PBEsol", "program": "dft", "in_general": "The crystal is relaxed with density functional theory in a plane-wave PAW code, using PBEsol, a GGA functional, with spin. DFT starts from a learned potential's guess (PET-MAD or PET-OMat) where that lies near the starting structure, and from the starting structure too where the guess goes far. A few collinear magnetic orders are tried wherever a moment survives, and the relaxation keeps the starting symmetry unless such an order lowers it. All this is at 0 K, for perfectly ordered crystals, without zero-point energy, spin–orbit coupling, a Hubbard U or long-range dispersion forces.", "caveats": ["Spin–orbit coupling, which is left out, may narrow or close this gap. In our tests on 207 iodides, pooled over methods from PBE and r²SCAN to hybrids and G₀W₀, it took 0.2 eV off the gap in the median, and up to 0.5."]}, "values": {"volume_Å3_per_atom": 39.57, "density_g_per_cm3": 5.96, "formation_energy_eV_per_atom": -0.709, "band_gap_eV": 0.41, "least_direct_gap_eV": 0.44, "magnetic_order": "none"}, "structure": {"cell": {"a": 8.148, "c": 11.921}, "sites": [["Cs", "4d", 0, 0.5, 0.25], ["Au", "2a", 0, 0, 0], ["Au", "2b", 0, 0, 0.5], ["I", "4e", 0, 0, 0.2192], ["I", "8h", 0.2674, 0.2674, 0]], "relaxed_in": "PBEsol", "starting_structure": "a measured one from the Crystallography Open Database", "before_relaxation": {"space_group": "I4/mmm", "cell": {"a": 8.284, "c": 12.092}, "sites": [["Cs", "4d", 0, 0.5, 0.25], ["Au", "2a", 0, 0, 0], ["Au", "2b", 0, 0, 0.5], ["I", "4e", 0, 0, 0.2139], ["I", "8h", 0.2742, 0.2742, 0]]}}, "measured": ["Measured at 297 K: a = 8.284 Å and c = 12.092 Å (Matsushita et al., Acta Crystallographica C, 1997; COD 2006239). The relaxed volume is 4.6% smaller. In the measured cell, the relaxed fractional coordinates put every atom within 0.08 Å of its measured place."], "notes_on_the_results": {"notes": ["Relaxed CsAuI₃: space group I4/mmm, 10 atoms in the primitive cell, 39.57 Å³ per atom, 5.96 g/cm³", "Neighbours: Cs has 12 I (4 at 4.09 and 8 at 4.15 Å) [CsI₁₂ cuboctahedron]. Au1 has 6 I (2 at 2.61 and 4 at 3.08 Å, the nearest two 180° apart). Au2 has 6 I (4 at 2.68 and 2 at 3.35 Å) [AuI₄ square]. I1 has 2 Au at 2.61 and 3.35 Å (180° apart) and 4 Cs at 4.09 Å. I2 has 2 Au at 2.68 and 3.08 Å (180° apart) and 4 Cs at 4.15 Å.", "Formation energy: −0.709 eV per atom, from bcc Cs (space group Im-3m), fcc Au (space group Fm-3m) and solid I₂ (space group Cmce).", "Magnetism: no moments survive from a start with parallel spins.", "Band gap (PBEsol): 0.41 eV, indirect, from a point near k = (0.41, 0, 0.03) to a point near k = (0.49, 0, 0.01). At their nearest, the two edges' k-points lie 0.06 Å⁻¹ apart. The least direct gap is 0.44 eV, at a point near k = (0.46, 0, 0.04). Spin–orbit coupling, which is left out, may narrow or close this gap. In our tests on 207 iodides, pooled over methods from PBE and r²SCAN to hybrids and G₀W₀, it took 0.2 eV off the gap in the median, and up to 0.5. Here k is in the reciprocal axes of the conventional cell."]}, "run_times": {"this_calculation": ["PBEsol single point, 2 runs (10 atoms): 15 s (3×3×3 k-mesh, spin-polarised) and 22 s (128 k-points) on 4 vCPUs (Intel Xeon).", "PBEsol relaxation, 2 runs (10 atoms): 13 s (5×5×5 k-mesh, 2 steps) and 26 s (75 k-points, 7 steps) on 4 vCPUs (AMD EPYC).", "PBEsol single point with band energies, 4 runs (10 atoms, 75 k-points): from 14 s (bands at 22 k-points) to 37 s (bands at 60 k-points) on 4 vCPUs (Intel Xeon), summing to 91 s.", "Together these used 11 vCPU-minutes."]}}